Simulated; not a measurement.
{"formula": "CaSc2TiO6", "space_group": "R3", "property": "piezoelectric response", "method": {"name": "r²SCAN, from the Berry phases and stresses of strained cells, the Born charges and the vibrations at Γ, at 0 K", "program": "dft", "known_error": "In our tests of r²SCAN on three crystals like wurtzite, d₃₃ was 2 to 20% from the measured one, and a soft crystal's coefficients, or those whose electrons' and atoms' parts largely cancel, can be much further off."}, "notes": ["The coefficients are the independent ones of one domain, in Voigt's notation, with x along a and y in the plane of a and b. e is for a held strain, and d for a free crystal. Both change sign in the inverted crystal.", "The remaining notes are on the crystal's structure and ground state.", "In a wide-gap oxide of Ti, V, Nb, Ta, Mo or W, the gap in r²SCAN is typically 0 to 15% below the measured edge of absorption, by our tests."], "caution": "Some of these results are doubtful; see the notes after them.", "values": {"largest_longitudinal_e_C_per_m2": 0.84, "largest_longitudinal_d_pC_per_N": 4.4, "largest_shear_d_pC_per_N": 8.2, "size_of_hydrostatic_d_pC_per_N": 1.6, "largest_longitudinal_g_mV_m_per_N": 23.2, "largest_thickness_coupling_k2_percent": 1.2, "largest_shear_thickness_coupling_k2_percent": 2.8, "largest_clamped_film_e31f_C_per_m2": 0.79, "largest_harvesting_figure_GPa": 3.4, "e_C_per_m2": {"e11": -0.57, "e14": 0.1, "e15": -0.39, "e22": -0.01, "e31": -0.4, "e33": -0.12}, "d_pC_per_N": {"d11": -3.4, "d14": 2.6, "d15": -4.1, "d22": -0.6, "d31": -1.0, "d33": 0.3}, "elastic_constants_GPa": {"C11": 305, "C12": 148, "C13": 103, "C33": 249, "C44": 73.2, "C14": 9.7, "C15": 14.3}}, "structure": {"cell": {"a": 5.356, "c": 14.302}, "sites": [["Ca", "3a", 0, 0, 0], ["Sc", "3a", 0, 0, 0.2195], ["Sc", "3a", 0, 0, 0.7236], ["Ti", "3a", 0, 0, 0.5177], ["O", "9b", 0.0182, 0.3345, 0.1246], ["O", "9b", 0.0786, 0.7088, 0.2828]], "relaxed_in": "r²SCAN", "starting_structure": "a calculated one from the Alexandria database"}, "ground_state": {"method": "r²SCAN", "program": "dft", "energy_above_hull_meV_per_atom": 74, "magnetic_order": "none"}, "notes_on_the_results": {"notes": ["The longitudinal e is largest in size along (x, y, z) = (0.91, 0.00, 0.41), at −0.84 C/m². Of that, −0.17 comes from the electrons with the atoms held, and −0.67 from the atoms' shifts, to which the vibration at 416 cm⁻¹ (81% O and 14% Ti, by kinetic energy) gives −0.36.", "A plate's most nearly longitudinal thickness vibration has a coupling k² of up to 1.2%, with the plate's normal along (x, y, z) = (−0.42, 0.79, 0.44). Along it, the static permittivity with the cell held is 20.9, and the stiffness against stretching is 302 GPa. A shear thickness vibration's k² is up to 2.8%, with the normal along (x, y, z) = (0.00, −1.00, 0.05). Its motion is along (x, y, z) = (0.77, −0.06, −0.63), with an e of 0.69 C/m² in size and a stiffness at zero field of 89.0 GPa. The static permittivity along that normal is 20.7.", "In a film that its substrate holds in the plane, the transverse coefficient e₃₁,f, which is the charge on its faces for a stretch in the plane, is up to 0.79 C/m² in size, with the film's normal along (x, y, z) = (−0.46, 0.86, 0.20). With that normal, e₃₁,f is +0.79 C/m² for a stretch along (x, y, z) = (0.82, 0.50, −0.26), against +0.32 for one across that. Of the +0.79, +0.28 comes from the electrons with the atoms held, and +0.51 from the atoms' shifts, to which the vibration at 308 cm⁻¹ (61% O, 21% Ca and 17% Sc, by kinetic energy) gives +0.37. The harvesting figure e₃₁,f²/ε is up to 3.4 GPa, with the normal along (x, y, z) = (−0.46, 0.87, 0.20), where the film's relative permittivity is 21.0.", "In size, the largest longitudinal d is 4.4 pC/N, along (x, y, z) = (−0.43, 0.84, 0.33). The largest voltage coefficient g of a plate with electrodes on its faces, which is d over the free crystal's permittivity, both along its normal, is 23.2 mV m/N, along (x, y, z) = (−0.43, 0.84, 0.33). The largest shear coefficient of any cut is 8.2 pC/N in size, with the field along (x, y, z) = (0.88, 0.46, 0.10), and the shear in a plane that contains the field. The hydrostatic coefficient, which is the polarisation that an equal pressure on all sides gives, is 1.6 pC/N in size. For a field along the polar axis, in whichever sense gives the larger result, the least of the three principal strain coefficients is −0.3 pC/N. That is no further from zero than its error of 0.8 pC/N, so its sign isn't settled."]}, "run_times": {"this_property": ["r²SCAN DFPT Γ-point phonons, permittivity and Born charges with their ground state (10 atoms, 98 k-points, further k-points of its own for the field's response): 20 s on 16 vCPUs (AMD EPYC).", "r²SCAN single point with Berry-phase polarisation, 5 runs (10 atoms, 5×5×5 k-mesh): 13 to 24 s each on 4 vCPUs (Intel Xeon), summing to 98 s.", "Together these used 12 vCPU-minutes."]}}